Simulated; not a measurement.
{"formula": "W2MoTe2Se2S2", "space_group": "P3m1", "property": "Bader charges", "method": {"name": "r²SCAN+rVV10, with Bader's analysis of the density", "program": "our DFT code", "known_error": "In our tests on over 100 crystals, our DFT code's and VASP's mean charges of an element differed by 0.01 e in the median, and by about 0.3 e at most, in perchlorates, where our DFT code's match a calculation with all the electrons."}, "notes": ["Sites are numbered by element in the order of the structure's list, and are given only where an element's atoms differ by 0.05 e or more.", "A Bader charge is not an oxidation state: in a salt it's usually smaller, and in an alloy it also counts how the atoms share the space.", "Our own script averages the atoms' charges, and gives any maximum of the density on a bond between two like atoms of a non-metal or metalloid to those atoms.", "The values leave out spin–orbit coupling."], "caution": "The crystal's structure or ground state is in some doubt; see the notes after the results.", "values": {"mean_charges_e": {"W": 1.08, "Mo": 1.07, "Te": -0.31, "Se": -0.54, "S": -0.76}, "charges_of_unlike_sites_e": {"W1": 0.65, "W2": 1.5}, "mean_basin_volumes_Å3": {"W": 14.7, "Mo": 13.9, "Te": 28.8, "Se": 24.3, "S": 23.8}}, "structure": {"cell": {"a": 3.325, "c": 20.579}, "sites": [["W", "1a", 0, 0, 0], ["W", "1a", 0, 0, 0.3564], ["Mo", "1b", "1/3", "2/3", 0.664], ["Te", "1b", "1/3", "2/3", 0.0917], ["Te", "1b", "1/3", "2/3", 0.9082], ["Se", "1a", 0, 0, 0.5838], ["Se", "1a", 0, 0, 0.7443], ["S", "1b", "1/3", "2/3", 0.2829], ["S", "1b", "1/3", "2/3", 0.43]], "relaxed_in": "r²SCAN+rVV10", "starting_structure": "a calculated one from the Alexandria database"}, "ground_state": {"method": "r²SCAN+rVV10", "program": "our DFT code", "energy_above_hull_meV_per_atom": 97, "magnetic_order": "none"}, "notes_on_the_results": {"notes": ["The remaining notes are on the crystal's structure and ground state.", "Another structure of this formula, one from the Materials Project in space group P3m1 too but with its atoms arranged differently, lies 10 meV per atom below the crystal.", "In r²SCAN+rVV10, a gap as narrow as this crystal's is often half the real one, or less.", "Spin–orbit coupling takes the ground state's density of states at the Fermi level from 0.00 to 0.04 per eV per atom."]}, "run_times": {"this_property": ["Our DFT code, r²SCAN+rVV10 single point with Bader charges (9 atoms, 450 k-points): 1.9 min on 4 vCPUs (Intel Xeon)."]}}